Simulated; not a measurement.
{"formula": "Sc5CuIn4", "space_group": "P4/mmm", "property": "magnetic moments under pressure", "method": {"name": "r²SCAN, from cells of slightly less and more volume with the shape and atoms relaxed, at 0 K", "program": "dft", "known_error": "In our tests of r²SCAN on three strongly magnetic metals, the net moment's fall with pressure was within 12% of the measured one in two of them, but three times too small in YFe₂, and in 29 crystals whose d ln m/d ln V was 1 or more, another meta-GGA found no magnetic order in half, and typically differed by a factor of two in the rest."}, "notes": ["The remaining notes are on the crystal's structure and ground state.", "r²SCAN can give a metal moments that are too large, or that the real one lacks, and can choose the wrong order."], "caution": "The crystal's structure or ground state is in some doubt; see the notes after the results.", "structure": {"cell": {"a": 3.255, "c": 20.084}, "sites": [["Sc", "1a", 0, 0, 0], ["Sc", "2g", 0, 0, 0.2126], ["Sc", "2g", 0, 0, 0.4218], ["Cu", "1d", 0.5, 0.5, 0.5], ["In", "2h", 0.5, 0.5, 0.1064], ["In", "2h", 0.5, 0.5, 0.3176]], "relaxed_in": "r²SCAN", "starting_structure": "a calculated one from the Alexandria database"}, "values": {"log_moment_slope_with_log_volume": 0.17, "hydrostatic_bulk_modulus_GPa": 74.9}, "ground_state": {"method": "r²SCAN", "program": "dft", "energy_above_hull_meV_per_atom": 17, "magnetic_order": "ferrimagnetic", "kind_of_order_is_decided_in_this_method": false}, "notes_on_the_results": {"notes": ["With 2% less and more volume (steps of 0.02 in ln V), and the shape and atoms relaxed, in the same magnetic order, the pressure changes by +1.56 and −1.44 GPa, which is a bulk modulus of 74.9 GPa. Each 1% of volume changes a by 0.34% and c by 0.32%.", "The integral of the spin density's size, which is 0.18 μB per atom, changes by −0.16% when squeezed and by +0.53% when stretched, so d ln m/d ln V is 0.17. The net moment changes by −0.015 and +0.011 μB per formula unit.", "The remaining notes are on the crystal's structure and ground state.", "The magnetic order is undecided, since the lowest states are too close to rank with confidence."]}, "run_times": {"this_property": ["r²SCAN relaxation in a fixed cell, 5 runs (10 atoms, 484 k-points, spin-polarised): from 17 s (1 step) to 52 s (3 steps) on 16 vCPUs, summing to 3.0 min."]}}